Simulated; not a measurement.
{"material": "amorphous SiO₂/largely crystalline HfO₂ with an oxide layer of Ag", "family": "dipole layers between amorphous silica and largely crystalline hafnia", "design": {"dopant": "Ag", "codopant": null, "share": 50}, "added_cations_1e14_per_cm2": {"Ag": 7.26}, "method": "Learned potentials made this structure. NEP89 quenched the two films, and PET-MAD relaxed them, and then, with every mass set to 25 u, melted the middle of the stack at 5000 K, held it at 3200 K for 4.5 ps, cooled it to 1400 K in 9 ps and then to 100 K, and relaxed it. r²SCAN at 500 eV (PAW, Γ point, dipole correction) then relaxed it for up to 12 steps, towards 0.12 eV/Å. Atoms tagged 0 stayed where the potentials put them, and those tagged 2 moved as one body. The undoped stacks' and crystalline oxides' values were calculated beforehand in the DFT code, with the same PAW files. A threshold shift is the vacuum step of a blank, which is the same stack with a layer of HfO₂, less this stack's.", "check_against_measurements": "This method missed its check: for six elements, differences between mean shifts were 0.32 V off, where 0.25 was allowed and predicting no change gives 0.44. That supports a large change's direction, and not its size. The other quantities are unchecked. No measured shift was compared for Ag.", "limits": "There is no silicon channel, gate metal or fixed charge, and the layer was put at the interface by hand. The potentials have no explicit long-range electrostatics. PET-MAD's energies favour large dipoles more than r²SCAN's do, so it probably exaggerates differences between layers. The slab's free faces can set its gap. The melt's height is fixed by an assumed volume for each oxide, which the added thickness mostly repeats.", "note": "This is one small glass. Its step scatters from glass to glass by 0.6 to 1.2 V, depending on the layer, so only the mean of many is a prediction. A state's shares are as the DFT code divides it among the atoms, and another division would give other shares.", "zero_of_the_shifts": "The blank only adds HfO₂ to HfO₂, which should shift nothing, yet its vacuum step lies 0.26 ± 0.05 V from that of the stack with no layer, for an unknown cause. So the zero of these shifts is unsure by about that much, and those from the blank were mostly more negative than the measured ones.", "threshold_shift_of_all_cells_V": {"mean": -0.943, "standard_error": 0.082, "cells": 121, "mean_from_the_stack_with_no_layer": -0.669}, "r2SCAN": {"vacuum_step_hafnia_less_silica_eV": -0.464, "slab_gap_eV": 2.003, "highest_filled_state_shares": {"O": 0.46, "Si": 0.0, "Hf": 0.03, "Ag": 0.51}, "lowest_empty_state_shares": {"O": 0.37, "Si": 0.01, "Hf": 0.04, "Ag": 0.57}, "threshold_shift_V": -1.238, "largest_force_left_eV_per_angstrom": 0.119, "dopants": {"Ag": {"effective_coordination_number": 2.47, "oxygen_bond_angstrom": 2.226, "share_of_its_oxygens_on_Si": 0.17, "share_of_its_oxygens_on_Hf": 0.83}}, "Si_O_Si_bridges": 47, "oxygens_on_one_Si": 2, "O_O_bonds": 0}, "structure_from_the_learned_potentials": {"cell_angstrom": [10.5, 10.5, 28.0], "elements": "O O O O O Si Si Si Si O Si Si O O O O O O O O Si Si O O Si Si O O O O Si O O Si Si O O Si O O Si Si Si Si O Si O O O O O O Si Si O O O Si O O O O O Si O O O O O Si O O Hf O Hf Hf Hf Hf O O O O O O O O O O O Hf O O O O O O O O O O O O O O Hf Hf Hf O O O O O Hf Hf Hf O O O O O Hf Hf Hf Hf Hf Hf O Hf O Hf Hf O O O O O Hf Hf O O Hf O O O O Ag Ag O Ag Ag O Ag Ag O Ag Ag", "tags": "011010011110010011100101011000111100001111111011100001110000000000111001221111211121211221222121121212211212212121211212122122221122111121222112111111111111", "positions_angstrom": [[1.5, 6.109, 8.349], [10.178, 2.165, 11.531], [0.157, 10.036, 11.582], [9.453, 1.032, 5.022], [10.099, 7.522, 11.902], [4.208, 8.184, 6.027], [9.647, 2.476, 5.817], [9.153, 6.374, 11.231], [0.685, 8.527, 11.205], [3.683, 9.375, 10.179], [7.7, 3.687, 9.159], [3.072, 6.487, 8.216], [7.533, 4.379, 7.719], [9.661, 4.911, 11.829], [8.498, 3.562, 5.404], [2.8, 2.696, 7.341], [2.358, 1.677, 9.672], [1.366, 3.871, 10.7], [4.957, 7.686, 11.799], [9.347, 2.106, 7.38], [7.524, 4.675, 6.132], [10.262, 3.676, 10.906], [7.769, 8.031, 7.461], [4.058, 3.61, 10.529], [6.704, 9.218, 7.491], [0.197, 7.016, 8.699], [7.587, 6.717, 11.481], [3.265, 4.152, 5.257], [8.193, 6.123, 5.748], [9.105, 8.671, 5.221], [2.643, 2.807, 10.837], [6.217, 2.688, 11.853], [9.468, 0.511, 9.471], [6.846, 1.47, 10.955], [9.963, 10.041, 5.534], [0.976, 9.902, 5.014], [5.645, 8.907, 6.306], [2.952, 1.328, 8.206], [5.657, 0.413, 10.805], [2.782, 2.11, 12.268], [6.167, 6.692, 12.337], [3.617, 7.923, 10.891], [9.638, 0.699, 11.058], [5.515, 4.004, 11.13], [9.531, 6.358, 9.636], [2.338, 2.895, 5.785], [8.104, 0.698, 11.637], [3.559, 6.752, 9.765], [6.596, 4.51, 10.029], [3.351, 7.867, 7.38], [0.69, 3.065, 5.653], [9.98, 10.101, 7.156], [4.397, 5.188, 5.895], [4.926, 10.181, 9.574], [5.935, 9.12, 8.907], [5.445, 5.209, 12.194], [5.934, 4.643, 5.692], [2.359, 10.478, 5.629], [3.961, 5.355, 7.464], [3.424, 9.337, 5.207], [2.252, 0.192, 7.262], [2.692, 1.472, 5.035], [4.458, 0.77, 8.47], [8.807, 7.499, 6.354], [10.143, 7.243, 7.217], [4.354, 6.725, 5.28], [0.676, 8.31, 9.584], [9.258, 3.718, 9.629], [7.248, 2.131, 9.497], [9.003, 0.622, 7.937], [7.481, 0.161, 7.508], [2.189, 8.091, 11.736], [3.905, 5.019, 22.557], [5.055, 3.268, 22.982], [8.114, 8.547, 18.854], [5.609, 3.43, 17.431], [0.172, 6.794, 17.483], [0.12, 10.269, 17.81], [10.305, 3.278, 22.986], [1.51, 10.252, 19.363], [4.299, 5.196, 17.312], [1.493, 3.274, 19.258], [2.613, 3.276, 22.932], [6.824, 5.112, 17.35], [5.376, 5.02, 21.168], [3.992, 10.434, 18.612], [1.53, 8.639, 17.324], [5.375, 8.521, 21.165], [10.302, 10.277, 22.981], [5.527, 10.1, 17.266], [7.86, 10.276, 22.931], [7.902, 8.525, 20.974], [5.376, 1.523, 21.163], [6.498, 1.526, 17.394], [2.61, 10.273, 22.928], [9.479, 1.403, 17.311], [9.569, 5.007, 17.264], [2.654, 1.528, 20.973], [9.261, 10.282, 19.261], [2.653, 8.527, 20.969], [9.263, 6.787, 19.012], [5.052, 10.272, 22.978], [5.05, 6.77, 22.98], [5.076, 3.247, 15.516], [5.483, 6.79, 17.79], [1.241, 10.278, 21.455], [2.769, 1.524, 18.928], [7.904, 5.024, 20.976], [10.301, 6.774, 22.982], [1.518, 6.79, 19.209], [7.859, 6.778, 22.931], [4.036, 6.79, 19.229], [6.494, 3.272, 21.456], [8.02, 1.505, 18.828], [1.244, 3.278, 21.457], [4.251, 8.328, 17.227], [6.76, 6.805, 19.355], [7.905, 1.527, 20.975], [6.742, 10.219, 19.256], [7.862, 3.275, 22.933], [2.864, 5.051, 18.806], [3.903, 8.521, 22.554], [9.153, 8.525, 22.559], [8.214, 4.997, 18.848], [6.49, 6.772, 21.457], [9.156, 5.024, 22.56], [2.609, 6.777, 22.924], [3.908, 1.522, 22.557], [0.118, 7.011, 15.402], [0.176, 3.245, 17.455], [6.492, 10.273, 21.456], [0.125, 8.527, 21.169], [1.571, 5.038, 17.282], [6.751, 3.312, 19.293], [6.781, 8.443, 17.273], [0.367, 3.06, 15.432], [9.157, 1.527, 22.56], [2.901, 8.512, 18.804], [0.126, 1.53, 21.169], [2.654, 5.022, 20.971], [1.239, 6.776, 21.453], [9.515, 8.64, 17.319], [3.992, 3.083, 18.615], [0.125, 5.026, 21.167], [1.534, 1.405, 17.332], [4.504, 1.792, 13.84], [0.262, 5.031, 14.605], [4.864, 0.078, 15.498], [2.928, 4.038, 15.522], [5.825, 5.091, 14.791], [9.242, 3.223, 18.996], [2.89, 0.701, 15.808], [2.103, 8.067, 15.133], [6.552, 6.911, 13.881], [1.484, 2.434, 13.853], [8.574, 7.079, 14.709]]}, "structure_after_r2SCAN": {"cell_angstrom": [10.5, 10.5, 28.0], "elements": "O O O O O Si Si Si Si O Si Si O O O O O O O O Si Si O O Si Si O O O O Si O O Si Si O O Si O O Si Si Si Si O Si O O O O O O Si Si O O O Si O O O O O Si O O O O O Si O O Hf O Hf Hf Hf Hf O O O O O O O O O O O Hf O O O O O O O O O O O O O O Hf Hf Hf O O O O O Hf Hf Hf O O O O O Hf Hf Hf Hf Hf Hf O Hf O Hf Hf O O O O O Hf Hf O O Hf O O O O Ag Ag O Ag Ag O Ag Ag O Ag Ag", "tags": "011010011110010011100101011000111100001111111011100001110000000000111001221111211121211221222121121212211212212121211212122122221122111121222112111111111111", "positions_angstrom": [[1.5, 6.109, 8.349], [10.127, 2.205, 11.495], [0.129, 10.066, 11.561], [9.453, 1.032, 5.022], [10.04, 7.561, 11.858], [4.208, 8.184, 6.027], [9.647, 2.476, 5.817], [9.108, 6.396, 11.21], [0.643, 8.553, 11.179], [3.643, 9.383, 10.132], [7.617, 3.684, 9.159], [3.072, 6.487, 8.216], [7.533, 4.379, 7.719], [9.607, 4.935, 11.799], [8.498, 3.562, 5.404], [2.8, 2.696, 7.341], [2.324, 1.67, 9.659], [1.276, 3.914, 10.555], [4.925, 7.731, 11.731], [9.347, 2.106, 7.38], [7.524, 4.675, 6.132], [10.195, 3.711, 10.861], [7.769, 8.031, 7.461], [3.972, 3.595, 10.534], [6.704, 9.218, 7.491], [0.192, 7.014, 8.701], [7.534, 6.71, 11.457], [3.265, 4.152, 5.257], [8.193, 6.123, 5.748], [9.105, 8.671, 5.221], [2.526, 2.842, 10.807], [6.16, 2.714, 11.828], [9.436, 0.517, 9.471], [6.799, 1.486, 10.964], [9.963, 10.041, 5.534], [0.976, 9.902, 5.014], [5.645, 8.907, 6.306], [2.952, 1.328, 8.206], [5.64, 0.396, 10.804], [2.507, 2.241, 12.277], [6.093, 6.712, 12.284], [3.568, 7.943, 10.862], [9.598, 0.728, 11.058], [5.43, 4.009, 11.108], [9.512, 6.366, 9.62], [2.338, 2.895, 5.785], [8.07, 0.729, 11.641], [3.547, 6.754, 9.754], [6.48, 4.504, 9.971], [3.351, 7.867, 7.38], [0.69, 3.065, 5.653], [9.98, 10.101, 7.156], [4.397, 5.188, 5.895], [4.913, 10.174, 9.572], [5.928, 9.117, 8.901], [5.365, 5.24, 12.133], [5.934, 4.643, 5.692], [2.359, 10.478, 5.629], [3.961, 5.355, 7.464], [3.424, 9.337, 5.207], [2.252, 0.192, 7.262], [2.692, 1.472, 5.035], [4.458, 0.77, 8.47], [8.807, 7.499, 6.354], [10.143, 7.243, 7.217], [4.354, 6.725, 5.28], [0.642, 8.332, 9.556], [9.168, 3.737, 9.615], [7.19, 2.123, 9.488], [9.003, 0.622, 7.937], [7.481, 0.161, 7.508], [2.141, 8.101, 11.693], [3.292, 5.164, 22.481], [4.442, 3.412, 22.906], [7.52, 8.68, 18.775], [5.023, 3.563, 17.376], [-0.382, 6.942, 17.433], [-0.487, 10.416, 17.723], [9.692, 3.422, 22.91], [0.89, 10.42, 19.294], [3.708, 5.332, 17.257], [0.878, 3.405, 19.178], [2.0, 3.42, 22.856], [6.232, 5.259, 17.29], [4.762, 5.164, 21.092], [3.386, 10.576, 18.562], [0.936, 8.815, 17.304], [4.761, 8.665, 21.089], [9.688, 10.421, 22.905], [4.938, 10.235, 17.238], [7.246, 10.42, 22.855], [7.288, 8.669, 20.898], [4.763, 1.667, 21.087], [5.903, 1.66, 17.33], [1.997, 10.417, 22.852], [8.878, 1.56, 17.223], [8.989, 5.174, 17.172], [2.041, 1.672, 20.897], [8.652, 10.431, 19.165], [2.039, 8.671, 20.893], [8.675, 6.937, 18.946], [4.439, 10.416, 22.902], [4.436, 6.914, 22.904], [4.593, 3.425, 15.435], [4.876, 6.931, 17.732], [0.627, 10.422, 21.379], [2.153, 1.667, 18.857], [7.29, 5.168, 20.9], [9.688, 6.918, 22.906], [0.918, 6.928, 19.131], [7.245, 6.922, 22.855], [3.434, 6.937, 19.163], [5.88, 3.416, 21.38], [7.43, 1.658, 18.746], [0.63, 3.422, 21.381], [3.638, 8.472, 17.16], [6.164, 6.95, 19.282], [7.292, 1.671, 20.899], [6.134, 10.356, 19.177], [7.249, 3.42, 22.857], [2.271, 5.178, 18.742], [3.289, 8.665, 22.478], [8.54, 8.669, 22.483], [7.628, 5.156, 18.769], [5.876, 6.916, 21.381], [8.543, 5.168, 22.484], [1.995, 6.921, 22.848], [3.295, 1.666, 22.481], [-0.161, 7.216, 15.37], [-0.412, 3.394, 17.356], [5.878, 10.417, 21.38], [-0.489, 8.671, 21.093], [0.998, 5.152, 17.224], [6.15, 3.457, 19.214], [6.176, 8.58, 17.211], [-0.154, 3.209, 15.334], [8.543, 1.671, 22.484], [2.303, 8.674, 18.755], [-0.487, 1.675, 21.093], [2.041, 5.166, 20.895], [0.625, 6.92, 21.377], [8.922, 8.767, 17.235], [3.383, 3.209, 18.524], [-0.489, 5.17, 21.091], [0.948, 1.546, 17.24], [4.144, 1.815, 13.831], [-0.08, 5.219, 14.57], [4.311, 0.166, 15.44], [2.479, 4.319, 15.402], [5.484, 5.252, 14.784], [8.643, 3.379, 18.897], [2.386, 0.929, 15.758], [1.871, 8.347, 15.241], [6.387, 6.974, 13.83], [1.1, 2.631, 13.807], [8.337, 7.228, 14.654]]}, "run_times": ["melt and quench of 2 cells with the learned potential PET-MAD, 64 runs (156 atoms): 2,082 to 5,046 s each on 4 vCPUs (AMD EPYC, Intel Xeon).", "r²SCAN relaxation, 124 runs (156 atoms): 103 to 966 s each on 16 vCPUs (AMD EPYC, Intel Xeon).", "HSE06 single point, 4 runs (156 atoms): 426 to 676 s each on 16 vCPUs (AMD EPYC, Intel Xeon)."]}